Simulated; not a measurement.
{"formula": "IrAs3", "space_group": "Im-3", "property": "point defect", "of": {"defect": "Ir vacancy"}, "method": {"name": "r²SCAN supercell at one k-point, searched from several starting structures in PBEsol, corrected for its size, and set against HSE06's band edges", "program": "VASP 6.6.1, with our DFT code for the band edges and the permittivity, and pydefect 0.10.1 for the correction", "known_error": "This sort of defect wasn't checked systematically, but donors' levels deeper than 0.1 eV were 0.4 eV from measured ones on average, and anion vacancies' 0.6 eV; formation energies were 0.5 eV off for Schottky and Frenkel pairs, nearly all in halides, and a like calculation of neutral oxygen vacancies was 0.8 eV off."}, "notes": ["Charges from +3 to −3 were calculated, in a supercell of 64 atoms whose images lie 12.0 Å apart. There, at one mean-value k-point, away from Γ, VASP relaxed 21 defect structures with PBEsol, and then, with r²SCAN, the best at each charge that the defect held. A relaxation stops, often at its first step in the second functional, once it is predicted to gain under 4 meV more in the first or 8 meV in the second, and that gain is counted. One that runs out of steps may have up to 50 meV left. The size correction (after Kumagai and Oba) uses a static permittivity of 18.9, from our DFT code's perturbation theory with r²SCAN. That functional gives this crystal a direct gap of only 0.39 eV, so the permittivity is a rough one, from a coarse k-mesh that avoids the points of high symmetry.", "Two or more of the vacancy's holes can bond the anions around it in many ways, and the search began from few of those. In our tests on cations' vacancies a wider one lowered some states by over 1 eV, and changed the stable charges of 25 of 38, mostly by adding a positive one low in the gap. So at the charges that hold that many holes the energy may be too high, and a stable charge or a level may be missing or wrong. Whether a charge more positive than −1 is stable isn't known, since that turns on an energy that this method can't give."], "caution": "Some of these results are doubtful; see the notes after them.", "structure": {"cell": {"a": 8.514}, "sites": [["Ir", "8c", 0.25, 0.25, 0.25], ["As", "24g", 0, 0.1451, 0.3479]], "relaxed_in": "r²SCAN", "starting_structure": "a measured one from the Crystallography Open Database"}, "values": {"host_band_gap_eV": 0.75, "stable_charges": [-1, -2, -3], "further_charges_may_be_stable": true, "transition_levels": [{"charges": "-1/-2", "above_valence_band_eV": null, "below_conduction_band_eV": null}, {"charges": "-2/-3", "above_valence_band_eV": 0.17, "below_conduction_band_eV": 0.58}], "formation_energy_with_fermi_level_at_valence_band_top_eV": {"-1": null, "-2": 2.71, "-3": 2.88}, "formation_energy_with_fermi_level_in_mid_gap_eV": 1.75, "growth_for_these_energies": {"favours_the_defect": "most", "chemical_potentials_from_elements_at_0_K_eV": {"Ir": -1.98}, "in_equilibrium_with": ["elemental As"]}, "opposite_growth": {"chemical_potentials_from_elements_at_0_K_eV": {"Ir": -1.04}, "in_equilibrium_with": ["solid IrAs₂ from the Materials Project"], "adds_to_formation_energy_eV": 0.94}, "unpaired_electrons": {"-2": 1, "-3": 0}, "capture_of_a_carrier": {"charge_before": -2, "captures": "electron", "zero_phonon_line_eV": 0.58, "relaxation_energy_eV": 0.06, "mean_phonon_energy_meV": null, "huang_rhys_factor": null, "classical_barrier_to_nonradiative_capture_eV": null, "emission_peak_if_radiative_eV": 0.52, "emission_width_at_300_K_eV": 0.13}}, "ground_state": {"method": "r²SCAN", "program": "our DFT code", "energy_above_hull_meV_per_atom": 0, "magnetic_order": "none"}, "notes_on_the_results": {"notes": ["Aligned by the mean electrostatic potential, HSE06's valence-band top lies 0.13 eV below r²SCAN's, and its conduction-band bottom 0.25 eV above r²SCAN's, whose gap is 0.37 eV with the supercell's settings. These values leave out spin–orbit coupling, which widens the ground state's gap by 0.03 eV. Unless it is said below, a deep level stays put while those edges move, so its depth changes by that edge's shift.", "The level (−1/−2) isn't given: a further hole may well be held like the one before it, but this method can't show how deeply. It isn't known whether the defect can turn positive.", "At a charge of −2, with one unpaired electron and 51% of the atoms' spin on four As and two Ir, its 6 nearest As (at first 2.45 Å away) move about 0.05 Å inwards. At a charge of −3, its 6 nearest As (at first 2.45 Å away) move about 0.05 Å inwards.", "At a charge of −2 the defect can capture an electron from the conduction-band bottom, which frees 0.58 eV. The atoms then move, by 0.9 amu^½ Å in mass-weighted distance, and give 0.06 eV to phonons, so the emission peaks at 0.52 eV. Of that relaxation, 0.03 eV is the correction for the cell's size, mostly for the ions' polarisation beyond it. The motion and its forces are only those within the cell. They relax too little within the cell for the phonons' energy to be told from noise, but by a classical estimate the band is 0.13 eV wide at half its height at 300 K. As it came, that energy is 25 meV, for a Huang–Rhys factor of 2.4, which is only for information. The two states' parabolas cross 1.2 eV up, which is the classical barrier to capture without light. Any error in HSE06's gap passes into these energies. With so little relaxation the barrier can't be told from noise either. In our tests in GaN, this method's emission peaks were 0.15 to 0.9 eV too low.", "These further numbers aren't settled. By r²SCAN's own states, at +3, +2, +1, 0, −1, −2 and −3, (0/−1) lies 0.67 eV inside the valence band, and (−1/−2) lies 0.08 eV inside the valence band. A carrier in a wide orbital is counted from its band edge there, and moves with it from r²SCAN to HSE06. The energy of so spread a hole depends on the cell. At its one k-point, the perfect crystal's highest filled level lies 1.03 eV below the valence-band top.", "These numbers aren't settled, and are only for information. With the Fermi level at the valence-band top, the formation energy came out at 6.50 eV at a charge of +3, 5.25 eV at +2, 4.17 eV at +1, 2.69 eV or less at 0 and 2.70 eV or less at −1. A bound isn't a run's energy, but that of the next charge with a weakly bound carrier added.", "The remaining notes are on the crystal's structure and ground state.", "In r²SCAN, a gap as narrow as this crystal's is often half the real one, or less."]}, "run_times": {"this_property": ["Our DFT code, r²SCAN single point (16 atoms, 3×3×3 k-mesh): 6 s on 4 vCPUs (AMD EPYC).", "Our DFT code, HSE06 single point (16 atoms, 4×4×4 k-mesh): 39 s on 16 vCPUs (AMD EPYC).", "Our DFT code, r²SCAN single point with band energies (16 atoms, 4×4×4 k-mesh, bands at 4 k-points): 13 s on 4 vCPUs (AMD EPYC).", "Our DFT code, r²SCAN DFPT permittivity and Born charges with their ground state (16 atoms, 3×3×3 k-mesh): 4.1 min on 16 vCPUs (AMD EPYC).", "Our DFT code, r²SCAN DFPT Γ-point phonons with their ground state (16 atoms, 3×3×3 k-mesh): 8.6 min on 16 vCPUs (AMD EPYC).", "pydefect, finite-size charge corrections, 28 runs: 2 to 3 s each on 4 vCPUs (Intel Xeon), summing to 60 s.", "Its runs, timed or not, include those on the perfect crystal, and any on an element, but not those behind its hull of competing phases."]}}